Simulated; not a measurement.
{"formula": "Li4Ge9O20", "space_group": "C2", "property": "band gap", "method": {"name": "HSE06, without phonons or spin–orbit coupling, but for the values that name the coupling", "program": "dft", "known_error": "In our tests on crystals other than halides to which it gave 4 to 6 eV, HSE06 missed 14 measured band gaps by 0.4 eV on average, nearly always too narrow, and 28 edges of absorption by as much, either way."}, "notes": ["Coordinates of k are in the reciprocal axes of the conventional cell."], "structure": {"cell": {"a": 12.392, "b": 7.943, "c": 7.509, "beta": 90.58}, "sites": [["Li", "2a", 0, 0, 0], ["Li", "2a", 0, 0.3835, 0], ["Li", "4c", 0.1944, 0.7973, 0.6237], ["Ge", "2b", 0, 0.4357, 0.5], ["Ge", "4c", 0.0957, 0.0872, 0.3312], ["Ge", "4c", 0.0989, 0.6861, 0.24], ["Ge", "4c", 0.1525, 0.1644, 0.707], ["Ge", "4c", 0.2368, 0.5103, 0.9516], ["O", "4c", 0.0077, 0.1995, 0.7838], ["O", "4c", 0.0144, 0.5761, 0.6797], ["O", "4c", 0.0677, 0.8959, 0.2002], ["O", "4c", 0.1114, 0.9967, 0.5435], ["O", "4c", 0.1127, 0.5862, 0.0327], ["O", "4c", 0.1169, 0.3077, 0.4958], ["O", "4c", 0.1727, 0.9882, 0.8698], ["O", "4c", 0.1968, 0.3129, 0.8795], ["O", "4c", 0.2063, 0.6624, 0.3886], ["O", "4c", 0.221, 0.1379, 0.2282]], "relaxed_in": "r²SCAN", "starting_structure": "a calculated one from the Materials Project"}, "values": {"band_gap_eV": 5.1, "gap_type": "indirect, but nearly direct", "valence_top_at": "zone-boundary point k = (0, 0, 0.5)", "conduction_bottom_at": "Γ", "least_direct_gap_eV": 5.13, "least_direct_gap_at": "Γ", "band_gap_with_spin_orbit_eV": 5.1}, "ground_state": {"method": "r²SCAN", "program": "dft", "energy_above_hull_meV_per_atom": 32, "band_gap_eV": 3.89, "magnetic_order": "none"}, "notes_on_the_results": {"notes": ["Spin–orbit coupling doesn't change the gap in r²SCAN on this structure, and so is taken not to change HSE06's."]}, "run_times": {"this_property": ["HSE06 single point with band energies (33 atoms, 18 k-points, bands at 4 k-points): 37 s on 16 vCPUs (AMD EPYC).", "r²SCAN+SOC single point with band energies (33 atoms, 3×3×3 k-mesh, with a search for the band edges over many further k-points): 2.2 min on 16 vCPUs (AMD EPYC).", "Together these used 46 vCPU-minutes.", "Of these, the runs added for a study of the band edges with spin–orbit coupling (methods run: r²SCAN+SOC) used 36 vCPU-minutes.", "A calculation may also rest on runs that weren't added for it."]}}